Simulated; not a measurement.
{"title": "Selective deposition: a molecule's loss from a full layer of nPrCOOH [butanoic acid] on bare Ru(0001), by H₂O [water]", "notation": "A star marks what is bound to the surface. Where an atom or a bond is called the face's, it may be the layer's.", "scope": "Only a few sorts of loss were searched, and “the by-product” is whatever leaves the layer. The co-reactant has to react within the layer. Any that splits elsewhere on the metal and diffuses in is left out. No other isomer of what leaves was searched.", "series": [{"series": "Selective deposition: a molecule's loss from a layer of nPrCOOH [butanoic acid] on each surface, by H₂O [water]", "what_changes": "the surface"}, {"series": "Selective deposition: a molecule's loss from a layer of each inhibitor on bare Ru(0001), by H₂O [water]", "what_changes": "the inhibitor"}, {"series": "Selective deposition: a molecule's loss from a layer of nPrCOOH [butanoic acid] on bare Ru(0001), by each co-reactant", "what_changes": "the co-reactant"}], "method": {"slab": "The slab was cut from the bulk crystal, with 4 atomic layers. The lowest 2 are held at the bulk's places. Its pattern was then repeated in a wider cell. It carries a layer of C₄H₇O₂ from nPrCOOH, held by O–Ru bonds (nPrCOOH → C₄H₇O₂* + ½ H₂), with 10 in the cell, or 6.3 per nm². Learned potentials proposed that packing, and it's full by our own criterion. For each sort of loss up to three molecules were tried, from the half that the potential finds better held (or the nearest pairs, for a disulfide), and the easiest is given. A weaker one may go sooner, and the last ones later. For this record DFT relaxed all but the 50 held atoms of the slab's 230 (Ru₁₀₀C₄₀H₇₀O₂₀), in a periodic cell of 13.49 by 13.49 Å at 120° (1.57 nm²) that is 27.5 Å high.", "dft": "Plane-wave PAW DFT, with a cutoff of 540 eV (around which the plane waves fade out), a 2×2 mesh of k-points shifted from Γ by 0.5 and 0.5 of a step, Gaussian smearing of 0.2 eV and a dipole correction. Each gas is one molecule in a box, at the same cutoff. Structures were converged on r²SCAN+rVV10's own forces, to 0.03 eV/Å unless a doubt says otherwise, by our optimiser, in which a learned potential only chooses the next point. Each energy is then a single point with a search for lower electronic states, magnetic ones included. The values in optB88-vdW, rev-vdW-DF2 and RPBE are such single points on r²SCAN+rVV10's structures, and not those methods' own minima or saddles. RPBE has no dispersion term, so can put a state that dispersion binds, as it does a large adsorbed molecule, far too high.", "search_for_poses": "The bound state is the lowest unreacted one that the searches for reactions met, so only places near the reacting sites were tried.", "search_for_reactions": "The sorts of reaction were chosen by rule, from the molecule's groups and the face's sites. Each was searched with the potential PET-MAD (PET-MAD-S 1.6, learned from r²SCAN without spin), with D3(BJ) added, from many docked starts at a few sites of each kind, by climbing from half-made bonds and by driving them. DFT followed the likeliest paths of the likeliest sorts, going by their tops and by how firmly their products are held. A product is its own path's, and a lower one may lie at another site. A saddle has a negative curvature in DFT, and was followed down on both sides. No barrier was searched for between the gas, the bound state and a path's own start. A lower path, or another reaction altogether, may exist.", "warnings": "The optimiser's points go through the program's interface for dynamics, which can warn of a trajectory's energy whenever the search jumps to an unrelated structure. A real change of electronic state at a given structure shows against its single point, and is then listed as a doubt.", "states": "All of these are r²SCAN+rVV10's, unless a key names another method. An atom's number is its place in the cell, and a bonded neighbour is any atom within about 1.3 times the sum of the covalent radii, which at a saddle can be a mere contact. Energies count from the surface before the step, with any arriving gas far away. An imaginary wavenumber is from DFT's curvature along a direction that the optimiser's model gave, so its size is a lower limit. Where a molecule has no bound empty level, its LUMO is a state of its box. A d band's centre is taken from 10 eV below the Fermi level to 5 eV above. The dipole is the whole cell's, and is positive where its positive end is on top. Lists of vibrations hold the other atoms still, and so can give a smaller imaginary one. Positions are those of the molecule and the atoms that hold it, with the vacuum along +z."}, "known_errors": ["This method's transition states missed our check against measurements: r²SCAN+rVV10 put 18 of 19, mostly of small molecules on silicon and metals, lower against the gas than experiments do, and was off by 0.38 eV on average (76% of their mean size, or 3.7 decades in a rate at 250 °C), and rev-vdW-DF2 by 0.30 eV (59%). A second check judged r²SCAN+rVV10's mean errors by pass marks that we fixed beforehand. Its measurements are mostly of small molecules, and its desorptions mostly of weakly bound ones, near 200 K. The 55 free-energy barriers to desorption from metals were 22% off, mostly too high, which passes, but is no better than guessing one value for all (rev-vdW-DF2 was 30% off, mostly too low, and misses). Without Au and Ag r²SCAN+rVV10's error is 32%, which would miss. The 31 on bare oxides and graphite were 18% off, which passes (rev-vdW-DF2 was 29% off, and misses). The 20 prefactors of desorption were 1.5 decades off, mostly too high, which only just passes, but is no better than guessing one value for all. The 16 free-energy barriers to a first reaction on metals were 26% off, mostly too low, which misses (rev-vdW-DF2 was 26% off, mostly too low, and misses). The 14 free-energy barriers to a layer's decomposition on metals were 51% off, mostly too high, which misses, and is no better than guessing one value for all (rev-vdW-DF2 was 50% off, and misses). The worst was four times too high, in a perfect layer that left its fragments no free site, and 3 more layers gave no value. The 10 chances that a precursor reacts at a collision were 4.2 decades off, too high in 8, which misses, and is no better than guessing one value for all (rev-vdW-DF2 was 4.0 decades off, too high in 8, and misses). About half of those references are our estimates from the dose that saturates a face, whereas the calculation is for its best site. The 12 chances that H₂ or CH₄ reacts at a collision with a metal were 1.6 decades off, too high in 12, which passes (rev-vdW-DF2 was 1.0 decades off, too high in 10, and passes). The 43 full layers' densities were 27% off, which misses. On metals the outcome was right for 42 of 43 molecules that react on heating, and 18 of 27 that leave whole, which misses. Another 5 of its slowest cases hadn't ended. No rate was checked for a precursor of Mo, Ru or Hf, on a native oxide, or for any precursor on a layer.", "Outside the rates, energies are electronic ones, extrapolated to no smearing, with no zero-point, thermal or entropy terms and no spin–orbit coupling. They hold for this slab and coverage, and the slab's size wasn't varied for this case.", "The layer is one small, perfect patch, and its neighbours' rearranging adds noise to every energy. A molecule beside a gap, a step or an earlier loss may go much sooner. One that has made further bonds to the face or to its neighbours, which this layer leaves out, may go much later.", "These are calculated steps on ideal slabs, and no forecast of whether or where a film grows, even where the methods agree. A rule that we built on such steps called 22 of 50 published cases of selective deposition rightly (44%), where always saying “no selectivity” gets 25."], "doubts": ["Some of these results are doubtful; see the notes after them."], "binding": {"value": {"quantity": "adsorption energy, which is negative where it binds. With its sign turned it's the barrier to desorption, if none lies in the way of adsorption", "eV": {"r²SCAN+rVV10": -0.93, "optB88-vdW": -0.79, "rev-vdW-DF2": -0.79, "RPBE": -0.05}, "agreement": "The slab's 3 methods with dispersion agree on the sign, and span 0.14 eV, or 15% of r²SCAN+rVV10's value. RPBE, without dispersion, has the same sign as r²SCAN+rVV10."}, "held_by": "1 bond between its O and the face's Ru and 2 hydrogen bonds between its H and the face's O", "shortest_distances_Å": {"its O to the face's Ru": 2.14, "its H to the face's O": 1.63}, "states": {"the surface alone": {"bonded_neighbours_Å": {"Ru97": "9 Ru at 2.54 to 2.71", "O209": "C208 1.26, Ru76 2.09"}, "bader_charges_e": {"Ru97": 0.05, "O209": -1.19}, "work_function_eV": 3.31, "d_band_centres_from_the_fermi_level_eV": {"Ru97": -1.77}, "dipole_e_Å": 1.53}, "the free molecule": {"bonded_neighbours_Å": {"O231": "H232 0.96, H233 0.96", "H233": "O231 0.96"}, "bader_charges_e": {"O231": -1.13, "H233": 0.57}, "homo_lumo_gap_eV": {"r²SCAN+rVV10": 7.22}}, "the bound molecule": {"bonded_neighbours_Å": {"Ru97": "O231 2.14, 9 Ru at 2.55 to 2.73", "O209": "C208 1.28, Ru76 2.10", "O231": "H232 0.98, H233 0.99, Ru97 2.14", "H233": "O231 0.99"}, "bader_charges_e": {"Ru97": 0.2, "O209": -1.22, "O231": -1.21, "H233": 0.64, "sum over the atoms from the gas": 0.07}, "work_function_eV": 3.17, "dipole_e_Å": 1.65}}, "vibrations": {"method": "r²SCAN+rVV10, harmonic, with imaginary wavenumbers written as negative", "moving_atoms": "H2O3", "zero_point_energy_less_the_reactants_eV": 0.13, "wavenumbers_per_cm": [3365, 3226, 1540, 995, 952, 935, 813, 621, 546, 534, 388, 355, 327, 252, 222]}, "positions_Å": "Ru76 5.37 12.48 12.27; Ru97 4.03 10.14 12.27; C208 4.47 13.44 15.00; O209 5.13 12.55 14.36; O231 3.90 10.29 14.40; H232 2.95 10.37 14.61; H233 4.40 11.11 14.61"}, "reactions": [{"sort": "the group's replacement by the co-reactant", "equation": "C₄H₇O₂* + H₂O → nPrCOOH + OH*", "reacting_bonds": {"where_the_path's_search_began": "at a Ru atom bonded to one O and nine Ru, for the third molecule that was tried", "bonds_to_form": ["H232–O170"], "bonds_to_break": ["O231–H232"], "pairs_that_the_search_drew_together": ["O231–Ru98"], "bonds_free_to_break_or_stay": ["O170–Ru98", "O171–Ru94"]}, "outcome": "One saddle was found on the path.", "doubts": ["Some of these results are doubtful; see the notes after them."], "values": [{"quantity": "barrier, from the bound molecule to the highest saddle", "eV": {"r²SCAN+rVV10": 1.12, "optB88-vdW": 1.12, "rev-vdW-DF2": 1.13, "RPBE": 1.32}, "agreement": "The slab's 3 methods with dispersion span 0.01 eV, or 1% of r²SCAN+rVV10's value."}, {"quantity": "energy of the highest saddle, from the reactants apart", "eV": {"r²SCAN+rVV10": 0.18, "optB88-vdW": 0.33, "rev-vdW-DF2": 0.34, "RPBE": 1.26}, "agreement": "The slab's 3 methods with dispersion agree on the sign, and span 0.16 eV, or 89% of r²SCAN+rVV10's value. RPBE, without dispersion, has the same sign as r²SCAN+rVV10."}, {"quantity": "reaction energy with all the products on the surface, from the reactants apart", "eV": {"r²SCAN+rVV10": 0.16, "optB88-vdW": 0.29, "rev-vdW-DF2": 0.29, "RPBE": 1.22}, "agreement": "The slab's 3 methods with dispersion agree on the sign, and span 0.13 eV, or 81% of r²SCAN+rVV10's value. RPBE, without dispersion, has the same sign as r²SCAN+rVV10."}, {"quantity": "reaction energy with the by-product in the gas, from the reactants apart", "eV": {"r²SCAN+rVV10": 1.67, "optB88-vdW": 1.53, "rev-vdW-DF2": 1.31, "RPBE": -0.73}, "agreement": "The slab's 3 methods with dispersion agree on the sign, and span 0.36 eV, or 22% of r²SCAN+rVV10's value. RPBE, without dispersion, has the opposite sign to r²SCAN+rVV10."}, {"quantity": "desorption energy of the by-product, which includes the surface's relaxation afterwards, with no barrier searched for", "eV": {"r²SCAN+rVV10": 1.51, "optB88-vdW": 1.24, "rev-vdW-DF2": 1.02, "RPBE": -1.95}, "agreement": "The slab's 3 methods with dispersion agree on the sign, and span 0.49 eV, or 32% of r²SCAN+rVV10's value. RPBE, without dispersion, has the opposite sign to r²SCAN+rVV10."}], "states": [{"state": "the path's start", "is": "a minimum", "energy_eV": -0.69, "lengths_Å": {"H232–O170": 1.8, "O231–H232": 0.98, "O231–Ru98": 3.4, "O170–Ru98": 2.1, "O171–Ru94": 2.11}, "other_bonds_since_the_reactants": "Ru97–O231 formed"}, {"state": "the saddle", "is": "a saddle", "energy_eV": 0.18, "lengths_Å": {"H232–O170": 0.98, "O231–H232": 2.88, "O231–Ru98": 3.41, "O170–Ru98": 2.17, "O171–Ru94": 2.18}, "angles_deg": {"O231–H232–O170": 81, "Ru98–O170–H232": 115}, "imaginary_wavenumber_per_cm": 115, "bonded_neighbours_Å": {"Ru94": "O171 2.18, 9 Ru at 2.57 to 2.72", "Ru98": "O170 2.17, 9 Ru at 2.54 to 2.73", "O170": "H232 0.98, C169 1.34, Ru98 2.17", "O171": "C169 1.22, Ru94 2.18", "O231": "H233 0.97, Ru97 1.96", "H232": "O170 0.98"}, "bader_charges_e": {"Ru94": 0.18, "Ru98": 0.15, "O170": -1.19, "O171": -1.19, "O231": -1.08, "H232": 0.66}, "work_function_eV": 3.01, "dipole_e_Å": 1.79, "other_bonds_since_the_reactants": "Ru97–O231 formed"}, {"state": "the path's end", "is": "a minimum", "energy_eV": 0.16, "lengths_Å": {"H232–O170": 1.0, "O231–H232": 3.38, "O231–Ru98": 3.41, "O170–Ru98": 2.19, "O171–Ru94": 2.17}, "bonded_neighbours_Å": {"Ru94": "O171 2.17, 9 Ru at 2.57 to 2.72", "Ru98": "O170 2.19, 9 Ru at 2.55 to 2.73", "O170": "H232 1.00, C169 1.35, Ru98 2.19", "O171": "C169 1.22, Ru94 2.17", "O231": "H233 0.97, Ru97 1.95", "H232": "O170 1.00"}, "bader_charges_e": {"Ru94": 0.18, "Ru98": 0.16, "O170": -1.2, "O171": -1.19, "O231": -1.07, "H232": 0.67}, "work_function_eV": 3.04, "dipole_e_Å": 1.77, "other_bonds_since_the_reactants": "Ru97–O231 formed"}, {"state": "the surface after the step", "is": "a minimum", "lengths_Å": {"O231–Ru98": 3.43}, "bonded_neighbours_Å": {"Ru94": "9 Ru at 2.54 to 2.71", "Ru98": "9 Ru at 2.55 to 2.73", "O231": "H233 0.97, Ru97 1.95"}, "bader_charges_e": {"Ru94": 0.03, "Ru98": 0.04, "O231": -1.06}, "work_function_eV": 3.43, "dipole_e_Å": 1.44, "other_bonds_since_the_reactants": "Ru97–O231 formed"}, {"state": "the leaving gas", "is": "a molecule of C₄H₈O₂", "lengths_Å": {"H232–O170": 0.97}, "bonded_neighbours_Å": {"O170": "H232 0.97, C169 1.36", "O171": "C169 1.20", "H232": "O170 0.97"}, "bader_charges_e": {"O170": -1.15, "O171": -1.23, "H232": 0.59}, "homo_lumo_gap_eV": {"r²SCAN+rVV10": 6.03}}], "vibrations_at_its_top": {"method": "r²SCAN+rVV10, harmonic, with imaginary wavenumbers written as negative", "moving_atoms": "C4H9O4", "zero_point_energy_less_the_reactants_eV": 0.1, "wavenumbers_per_cm": [3575, 3545, 3116, 3106, 3093, 3088, 3056, 3039, 3020, 1697, 1500, 1492, 1487, 1440, 1399, 1379, 1328, 1296, 1293, 1241, 1174, 1131, 1101, 1050, 1019, 959, 942, 879, 870, 756, 686, 605, 569, 527, 518, 508, 398, 336, 327, 319, 317, 294, 260, 251, 239, 205, 182, 162, 148, 76, -53]}, "positions_Å": {"the saddle": "Ru94 0.01 7.80 12.32; Ru97 4.06 10.13 12.32; Ru98 1.34 10.12 12.26; C166 0.40 10.41 18.71; C167 0.62 10.47 17.21; C168 0.59 9.08 16.59; C169 0.61 9.01 15.10; O170 1.22 9.99 14.43; O171 0.14 8.06 14.48; H172 0.47 11.40 19.16; H173 -0.59 10.00 18.94; H174 1.13 9.77 19.19; H175 1.59 10.94 17.01; H176 -0.13 11.10 16.73; H177 1.45 8.50 16.93; H178 -0.29 8.53 16.92; O231 4.10 10.15 14.27; H232 1.38 10.83 14.91; H233 5.05 10.13 14.51", "the surface after the step": "Ru94 0.00 7.79 12.27; Ru97 4.05 10.13 12.33; Ru98 1.34 10.11 12.28; O231 4.12 10.17 14.28; H233 5.06 10.12 14.53"}, "notes_on_the_results": {"doubts": ["At the saddle none of the step's own bonds is clearly forming or breaking: each is either well beyond a bond's length or little changed by the unstable mode, in which H232 moves most. So it's either a very loose saddle or that of another motion on the way, such as a group's turning. Values that rest on it are this path's, and a better path may lie lower."]}}], "rates": {"about": "Rates are by transition-state theory, from each named method's energies on r²SCAN+rVV10's structures, with a value for each temperature. The spread is the range of the methods' logarithms. rev-vdW-DF2 and optB88-vdW are close kin, so their agreement shows little. Gases are ideal, with their translation, rigid rotation, symmetry number and spin. Calculated vibrations are r²SCAN+rVV10's harmonic ones, of the whole molecule and of the surface's light atoms that it engages. A small imaginary one counts as real, and any under 50 cm⁻¹ is raised to that. Every site is taken to cover 0.2 nm², to match the calculated one, to ignore its neighbours and to trap each molecule that strikes it while it's empty. Desorption follows from that by detailed balance. “At once” marks a constant over kT/h, about 10¹³ s⁻¹, where this theory fails and no spread is given. A reaction's rate is how fast an unreacted site is converted for good, if that were its only reaction. A layer's group that leaves as a molecule counts as lost only once it's in the gas. The rate includes the wait for a molecule, so it can't exceed the collisions, and methods that all reach that limit may still differ on the barrier. Tunnelling, other conformers and a weakly bound molecule's free gliding are left out, so the spread isn't the whole error. These are single steps on an ideal face, and not rates of growth.", "celsius": [150, 250, 350, 450], "gas_pressure_Pa": 10, "log10_collisions_with_a_site_per_second": [4.8, 4.7, 4.7, 4.7], "the_whole_molecule": {"vibrations": "calculated", "entropy_of_adsorption_J_per_mol_K_at_250_C_and_1_bar": -168, "desorption": {"log10_prefactor_per_second_at_250_C": 17.3, "arrhenius_activation_energy_eV_at_250_C": {"r²SCAN+rVV10": 0.84, "rev-vdW-DF2": 0.69, "optB88-vdW": 0.7}, "log10_rate_constant_per_second": {"r²SCAN+rVV10": [7.3, 9.2, 10.5, 11.4], "rev-vdW-DF2": [9.0, 10.6, 11.7, 12.4], "optB88-vdW": [9.0, 10.6, 11.6, 12.4], "spread": [1.7, 1.4, 1.2, 1.0]}}, "log10_share_of_sites_taken_if_it_did_not_react": {"r²SCAN+rVV10": [-2.5, -4.5, -5.8, -6.8], "rev-vdW-DF2": [-4.2, -5.9, -7.0, -7.8], "optB88-vdW": [-4.2, -5.8, -6.9, -7.7], "spread": [1.7, 1.4, 1.2, 1.0]}}, "reactions": [{"equation": "C₄H₇O₂* + H₂O → nPrCOOH + OH*", "vibrations": "calculated", "over_its_transition_state_from_the_bound_molecule": {"log10_prefactor_per_second_at_250_C": 13.2, "arrhenius_activation_energy_eV_at_250_C": {"r²SCAN+rVV10": 1.12, "rev-vdW-DF2": 1.13, "optB88-vdW": 1.13}, "log10_rate_constant_per_second": {"r²SCAN+rVV10": [-0.1, 2.4, 4.2, 5.4], "rev-vdW-DF2": [-0.2, 2.3, 4.1, 5.4], "optB88-vdW": [-0.2, 2.4, 4.1, 5.4], "spread": [0.1, 0.1, 0.1, 0.0]}}, "log10_reverse_rate_constant_per_second": {"r²SCAN+rVV10": [12.6, 12.7, 12.7, 12.8], "rev-vdW-DF2": [12.3, 12.5, 12.6, 12.6], "optB88-vdW": [12.4, 12.5, 12.6, 12.7], "spread": [0.3, 0.2, 0.1, 0.2]}, "desorption_of_its_by_product": {"log10_prefactor_per_second_at_250_C": 20.2, "arrhenius_activation_energy_eV_at_250_C": {"r²SCAN+rVV10": 1.42, "rev-vdW-DF2": 0.93, "optB88-vdW": 1.15}, "log10_rate_constant_per_second": {"r²SCAN+rVV10": [3.2, 6.5, 8.7, 10.2], "rev-vdW-DF2": [9.1, 11.2, 12.7, "at once"], "optB88-vdW": [6.4, 9.1, 10.8, 12.1], "spread": [5.9, 4.7, 4.0, null]}}, "log10_chance_that_a_colliding_molecule_reacts_before_it_leaves": {"r²SCAN+rVV10": [-16.7, -13.0, -10.4, -8.5], "rev-vdW-DF2": [-12.5, -9.5, -7.8, -7.1], "optB88-vdW": [-15.1, -11.6, -9.3, -7.7], "spread": [4.2, 3.5, 2.6, 1.4]}, "log10_rate_per_site_per_second": {"r²SCAN+rVV10": [-12.0, -8.2, -5.7, -3.9], "rev-vdW-DF2": [-7.7, -4.8, -3.1, -2.4], "optB88-vdW": [-10.3, -6.9, -4.6, -3.0], "spread": [4.3, 3.4, 2.6, 1.5]}}]}, "notes_on_the_results": {"doubts": ["The face has rearranged under the bound molecule, in that 1 of its Ru–O bonds parted. The binding includes that, and no barrier to it was searched for."]}, "run_times": ["r²SCAN+rVV10 relaxation, with the learned potential PET-MAD choosing the steps, 8 runs (219 to 233 atoms): 232 to 1,273 s each on 16 vCPUs (AMD EPYC, Intel Xeon).", "r²SCAN+rVV10 single point, with a search for lower electronic states, 15 runs (219 to 233 atoms): 1,886 to 8,533 s each on 16 vCPUs (AMD EPYC, Intel Xeon).", "r²SCAN+rVV10 relaxation of a molecule in the DFT code, with the learned potential PET-MAD choosing the steps, 3 runs (3 to 14 atoms): 14 to 71 s each on 8 vCPUs (AMD EPYC, Intel Xeon).", "r²SCAN+rVV10 single point of a molecule in the DFT code, with a search for lower electronic states, 3 runs (3 to 14 atoms): 15 to 98 s each on 8 vCPUs (AMD EPYC, Intel Xeon).", "search for the step's paths with the learned potential PET-MAD and D3(BJ) (233 atoms): 7,466 s on 32 vCPUs (AMD EPYC).", "r²SCAN+rVV10 search for saddles and their ends in the DFT code, with the learned potential PET-MAD choosing the steps, 2 runs (233 atoms): 6,124 to 6,536 s each on 16 vCPUs (AMD EPYC, Intel Xeon).", "anneals by molecular dynamics, and relaxations with a learned potential, and not DFT, 2 runs (219 atoms): 37 to 68 s each on one shared H100.", "rev-vdW-DF2 single point of a molecule in the DFT code, with a search for lower electronic states, 3 runs (3 to 14 atoms): 9 to 34 s each on 8 vCPUs (AMD EPYC).", "optB88-vdW single point of a molecule in the DFT code, with a search for lower electronic states, 3 runs (3 to 14 atoms): 16 to 33 s each on 8 vCPUs (AMD EPYC).", "RPBE single point of a molecule in the DFT code, with a search for lower electronic states, 3 runs (3 to 14 atoms): 6 to 19 s each on 8 vCPUs (AMD EPYC).", "rev-vdW-DF2 single point, with a search for lower electronic states (230 atoms): 1,097 s on 16 vCPUs (AMD EPYC).", "optB88-vdW single point, with a search for lower electronic states (230 atoms): 3,581 s on 16 vCPUs (Intel Xeon).", "RPBE single point, with a search for lower electronic states (230 atoms): 1,582 s on 16 vCPUs (Intel Xeon).", "rev-vdW-DF2 single points on 4 structures in the DFT code, with a search for lower electronic states, 2 runs (233 atoms): 4,650 to 12,217 s each on 16 vCPUs (Intel Xeon).", "optB88-vdW single points on 4 structures in the DFT code, with a search for lower electronic states, 2 runs (233 atoms): 12,052 to 13,706 s each on 16 vCPUs (Intel Xeon).", "RPBE single points on 4 structures in the DFT code, with a search for lower electronic states, 2 runs (233 atoms): 12,404 to 14,454 s each on 16 vCPUs (Intel Xeon).", "r²SCAN+rVV10 force constants by finite differences in the DFT code, 10 runs (219 to 233 atoms): 4,313 to 18,417 s each on 16 vCPUs (Intel Xeon).", "r²SCAN+rVV10 force constants by finite differences in the DFT code, 2 runs (3 to 14 atoms): 57 to 362 s each on 8 vCPUs (AMD EPYC)."]}